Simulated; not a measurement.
{"formula": "WMo3Se8", "space_group": "P-6m2", "property": "spin–orbit splittings at the band edges", "method": {"name": "r²SCAN with spin–orbit coupling", "program": "dft", "known_error": "In our tests on 11 semiconductors with no atom heavier than tellurium, r²SCAN's split-off energies were typically 5% under the measured ones (in Carrier and Wei, arXiv:cond-mat/0403409), while its gaps are usually too narrow, and its spin splittings have had only one test against measurement (Sakano et al., arXiv:1205.3005)."}, "notes": ["The bands, and so the gap, were made self-consistent with spin–orbit coupling, with no atom moved.", "Coordinates of k are in the reciprocal axes of the conventional cell."], "caution": "The crystal's structure or ground state is in some doubt; see the notes after the results.", "structure": {"cell": {"a": 3.304, "c": 26.212}, "sites": [["W", "1a", 0, 0, 0], ["Mo", "1b", 0, 0, 0.5], ["Mo", "2h", "1/3", "2/3", 0.2502], ["Se", "2g", 0, 0, 0.187], ["Se", "2g", 0, 0, 0.3135], ["Se", "2h", "1/3", "2/3", 0.0635], ["Se", "2h", "1/3", "2/3", 0.4368]], "relaxed_in": "r²SCAN+rVV10", "starting_structure": "a calculated one from the Alexandria database"}, "values": {"r²SCAN_gap_without_the_coupling_eV": 1.0, "r²SCAN_gap_with_the_coupling_eV": 0.96, "valence_top_at": "Γ", "conduction_bottom_at": "near k = (0.19, 0.18, 0)", "valence_spin_splitting_meV": 0, "valence_spin_splitting_coefficient_α_eV_Å": "under 0.05", "conduction_spin_splitting_meV": 17}, "ground_state": {"method": "r²SCAN+rVV10", "program": "dft", "energy_above_hull_meV_per_atom": 0, "magnetic_order": "none"}, "notes_on_the_results": {"notes": ["Without the coupling, the valence edge at Γ has three levels within 266 meV. With it, the second pair of levels there lies 214 meV lower than the first, and the third 292 meV lower. The closest fit to one threefold level has a split-off energy of 96 meV, with the reverse of the coupling's sign in p orbitals. That doesn't count as a value, since unrelated levels can fit an energy so far under their spread by chance.", "Without the coupling, the conduction edge isn't a threefold level that lies clear of the other bands, so it gets no split-off energy.", "Spins at the valence edge: the band's two branches lie within 1 meV of each other. Near Γ they have no splitting that is linear in k, or one with a coefficient under 0.05 eV Å.", "Spins at the conduction edge: the band's two branches lie 17 meV apart, with their spins along [0 0 1]. The edge is a valley away from the k-points at which time reversal makes them meet, so it has no linear coefficient.", "The remaining notes are on the crystal's structure and ground state.", "The crystal's relaxation began in space group P3m1 with 12 atoms in the primitive cell, and ended within 0.03 Å of the higher symmetry of space group P-6m2.", "At its size, the gap in r²SCAN+rVV10 is typically 20 to 40% too narrow, by our tests, and can be under half the real one."]}, "run_times": {"this_property": ["r²SCAN single point, 2 runs (12 atoms): 11 s (49 k-points) and 19 s (242 k-points) on 4 vCPUs (AMD EPYC).", "r²SCAN single point with band energies, 2 runs (12 atoms, 49 k-points): 16 s (bands at 18 k-points) and 25 s (bands at 47 k-points) on 4 vCPUs (AMD EPYC).", "r²SCAN+SOC single point with band energies (12 atoms, 49 k-points, with a search for the band edges over many further k-points): 42 s on 16 vCPUs (AMD EPYC).", "Together these used 16 vCPU-minutes."]}}